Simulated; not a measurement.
{"formula": "BaCuP", "space_group": "P-6m2", "property": "effective masses", "method": {"name": "r²SCAN without spin–orbit coupling or phonons, as the bare bands' conductivity masses, averaged over each edge's carriers at 300 K", "program": "The DFT code and BoltzTraP2 26.3.1"}, "notes": ["A carrier's mass is the harmonic mean over directions.", "The distance to the next band is the least at one k-point, among the states within 0.1 eV of the edge.", "Spin–orbit coupling splits a degenerate valence top, and can make the holes' density-of-states mass lighter.", "Coordinates of k are in the reciprocal axes of the conventional cell."], "caution": "Some of these results are doubtful; see the notes after them.", "structure": {"cell": {"a": 4.176, "c": 4.614}, "sites": [["Ba", "1a", 0, 0, 0], ["Cu", "1d", "1/3", "2/3", 0.5], ["P", "1f", "2/3", "1/3", 0.5]], "relaxed_in": "r²SCAN", "starting_structure": "a calculated one from the Open Quantum Materials Database"}, "values": {"electron_mass_mₑ": 1.3, "electron_masses_by_direction_mₑ": {"in the ab plane": 1.1, "along c": 2.5}, "electron_density_of_states_mass_mₑ": 6.6, "effective_density_of_conduction_states_at_300_K_per_cm3": 4.3e+20, "conduction_bottom_at": "near k = (0.5, 0, 0.3)", "distance_to_the_next_conduction_band_eV": 1.63, "hole_mass_mₑ": 0.3, "hole_masses_by_direction_mₑ": {"in the ab plane": 0.21, "along c": 1.2}, "hole_density_of_states_mass_mₑ": 0.59, "effective_density_of_valence_states_at_300_K_per_cm3": 1.1e+19, "valence_top_at": "A", "distance_to_the_next_valence_band_eV": 0.0}, "ground_state": {"method": "r²SCAN", "program": "dft", "energy_above_hull_meV_per_atom": 0, "magnetic_order": "none"}, "notes_on_the_results": {"notes": ["Two bands meet at the valence top.", "HSE06 puts the conduction bottom at M, so the electrons' masses may differ from these.", "The gap of these bands, 0.15 eV, is well under HSE06's with spin–orbit coupling, 0.54, so a light band's mass is probably too light.", "The remaining notes are on the crystal's structure and ground state.", "In r²SCAN, a gap as narrow as this crystal's is often half the real one, or less."], "on_the_method": {"known_error": "These bands' gap is far from HSE06's, which our tests don't cover, and a light band's mass can then be off by a factor of two or more."}}, "run_times": {"this_property": ["r²SCAN single point with band energies, 7 runs (3 atoms, 448 k-points): from 7 s (bands at 1 k-point) to 16 s (bands at 320 k-points) on 4 vCPUs (AMD EPYC), summing to 71 s.", "BoltzTraP2, band interpolation and Boltzmann transport (3 atoms, 3 bands, 657 irreducible k-points): 69 s on 4 vCPUs (AMD EPYC).", "Together these used 9.3 vCPU-minutes."]}}